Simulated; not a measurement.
{"step": "BHF2* → BHF* + F*", "face": "Ir(100)", "about": "Part of a network of reactions for the thermal atomic layer deposition of Ir on itself. The slab was cut from the crystal at rev-vdW-DF2's lattice (a = 3.859 Å), and is 7.7 Å thick, with its lowest 60% of atoms held. In rev-vdW-DF2 its surface energy is 22% above that of the lowest face that was tried, (111). In rev-vdW-DF2's tests of this slab with Cl, CO and an adatom, a finer k-mesh than the energies' moved an energy of adsorption by up to 0.009 eV (0.5%), a wider cell (where the site was the same) by 0.02 eV (0.9%), and more held layers by 0.06 eV (3.3%), where the percentages are of those energies' mean size. This face is as it was cut. A real clean Ir(100) takes on a denser, nearly hexagonal top layer, which many adsorbates undo, and which wasn't calculated.", "method": "Plane-wave PAW DFT in our DFT code. rev-vdW-DF2 made the structures and vibrations, from starts that learned potentials proposed, and r²SCAN+rVV10, optB88-vdW and RPBE are single points on those structures. optB88-vdW is close kin to rev-vdW-DF2, so their agreement shows little, and RPBE has no dispersion, so it binds large fragments too weakly. A star marks what is adsorbed. Each fragment is alone in its cell on a clean face, where a film that grows is crowded and rough. Energies are electronic, with no zero-point energy unless they say so. The slab is Ir80, with its lowest 48 atoms held, in a cell of 1.19 nm² by 25 Å, with a dipole correction. Its k-mesh is 2×2 shifted for structures and 3×3 shifted for energies, which are extrapolated from a Gaussian smearing of 0.2 eV. Each energy had a search for lower electronic states. rev-vdW-DF2's also tested for a magnet, and the other methods have spin only where it found one. Wavenumbers are with the slab held still, so by the reduced mass the stretch of a bond to one of its atoms is too low, by up to about half where that atom is much the lighter. Reactants and products are each at their lowest found, and apart, from runs that aren't among those timed here. Free molecules and solids were relaxed in rev-vdW-DF2 too, in cells and meshes of their own, and each method has one cutoff for them and the slab. Atoms count as bonded within 1.22 times the sum of their covalent radii plus 0.1 Å, and hollows of different stacking aren't told apart.", "search": "The learned potential PET-MAD began 36 scans and 80 guesses with the bonds half made, and refined the lowest. Another learned potential climbed from 32 copies of the lowest tops. DFT tried 2 of the lowest paths, and a lower one may exist. Moves between sites and conformers are taken to be faster than the step. One calculator jumped between all these structures, which is the likely cause of any warning on its trajectory's energy.", "known_errors": ["Against 15 barriers of small molecules on Ru, Rh, Ir and NiAl, derived from measurements (three are those of functionals that match molecular beams, one of them RPBE), the mean absolute error was 0.41 eV (46% of the mean size) in rev-vdW-DF2, 0.50 (55%) in r²SCAN+rVV10, 0.35 (39%) in optB88-vdW and 0.16 (18%) in RPBE. On average rev-vdW-DF2 put the 7 from the gas 0.56 eV (77%) too low, the 5 splittings on the surface 0.29 eV (31%) too low and the 3 recombinations 0.28 eV (22%) too high. In rev-vdW-DF2, 29 differences between them of over 0.2 eV (0.87 on average) were 58% off, and 86% had the right sign. So rev-vdW-DF2 missed our pass mark (0.2 eV and 25%, with differences under 50% off and 85% right in sign). RPBE met it. Trends between faces are barely tested. No measured case had a halogen, a precursor or a large ligand, or was on Mo or a silicide.", "A random 162 steps were searched again on PET-MAD alone, about three times as hard and from another seed. In rev-vdW-DF2 its top was over 0.1 eV lower (about 14% of a typical barrier) in 24, and that much higher in 11. Only 10 of the lower ones were converged saddles that lead to the products, and those were at most 0.5 eV lower.", "As a test of the program alone, VASP made r²SCAN+rVV10 single points on the same structures for 1099 steps of smaller fragments without spin. Its barriers differed from our DFT code's by a mean 0.004 eV (0.6% of their mean size), and by at most 0.03."], "outcome": "On the lowest proposed path DFT couldn't converge this step's saddle, so the barrier is only an estimate, which may be too high or too low. The top is no stationary point: DFT relaxed it with its reacting coordinates held where PET-MAD's path was highest, and with springs on any other bond within the adsorbate that was about to part. ", "in_rev-vdW-DF2": {"apart": {"BHF*": "B to 2 Ir", "F*": "F to 2 Ir"}, "at_the_top": {"bonds_to_the_slab_Å": "none, and the nearest contact is 3.44 Å", "own_bonds_Å": {"F1–B2": 1.32, "B2–H3": 1.2, "B2–F4": 1.34}, "bader_charge_e": -0.04, "bader_charges_e": {"F1": -0.83, "B2": 2.19, "H3": -0.57, "F4": -0.83}, "work_function_eV": {"clean": 5.81, "with_it": 5.82}, "largest_move_of_a_slab_atom_Å": 0.0, "wavenumbers_cm-1": "7i 18 47 56 62 148 515 853 1041 1100 1322 2608", "structure_Å": "F1 0.00 0.00 3.41; B2 -0.80 1.05 3.33; H3 -1.99 0.92 3.23; F4 -0.25 2.27 3.42"}}, "notes": ["BHF2* has no energy, as it relaxed to BF2* + H*.", "Past the top further bonds part, to give BF* + F* + H*, so the path doesn't end at the equation's products, and any backward rate follows only from detailed balance.", "No barrier was sought between the gas and its adsorbed state."], "run_times": ["a search for a fragment's poses with the learned potential PET-MAD (84 atoms): 891 s on 16 vCPUs (Intel Xeon).", "a search for a step's saddles with the learned potential PET-MAD (84 atoms): 2,878 s on 16 vCPUs (AMD EPYC).", "rev-vdW-DF2 search for a saddle and its ends in our DFT code, with the learned potential PET-MAD choosing the steps (84 atoms): 3,442 s on 16 vCPUs (AMD EPYC).", "rev-vdW-DF2 relaxation of a slab in our DFT code (80 atoms): 58 s on 16 vCPUs (Intel Xeon).", "rev-vdW-DF2 single point on a slab in our DFT code, with a search for lower electronic states, 3 runs (80 to 84 atoms): 29 to 893 s each on 16 vCPUs (AMD EPYC, Intel Xeon).", "r²SCAN+rVV10 single point on a slab in our DFT code, with a search for lower electronic states, 2 runs (80 to 84 atoms): 193 to 342 s each on 16 vCPUs (AMD EPYC, Intel Xeon).", "optB88-vdW single point on a slab in our DFT code, with a search for lower electronic states, 2 runs (80 to 84 atoms): 49 to 109 s each on 16 vCPUs (AMD EPYC, Intel Xeon).", "RPBE single point on a slab in our DFT code, with a search for lower electronic states, 2 runs (80 to 84 atoms): 56 to 148 s each on 16 vCPUs (AMD EPYC, Intel Xeon).", "searches for saddles and their ends with a learned potential, and not DFT (84 atoms): 6 s on one shared H100.", "rev-vdW-DF2 force constants of an adsorbate by finite differences in our DFT code (84 atoms): 1,101 s on 16 vCPUs (Intel Xeon)."]}